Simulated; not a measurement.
{"formula": "Sr2IrGa6", "space_group": "P-3m1", "property": "Bader charges", "method": {"name": "r²SCAN, with Bader's analysis of the density", "program": "our DFT code", "known_error": "In our tests on over 100 crystals, our DFT code's and VASP's mean charges of an element differed by 0.01 e in the median, and by about 0.3 e at most, in perchlorates, where our DFT code's match a calculation with all the electrons."}, "notes": ["A Bader charge is not an oxidation state: in a salt it's usually smaller, and in an alloy it also counts how the atoms share the space.", "Our own script averages the atoms' charges, and gives any maximum of the density on a bond between two like atoms of a non-metal or metalloid to those atoms.", "Electrons between the atoms, as in an electride, count as an atom's unless the density has a maximum there.", "The values leave out spin–orbit coupling."], "values": {"mean_charges_e": {"Sr": 1.32, "Ir": -1.37, "Ga": -0.21}, "mean_basin_volumes_Å3": {"Sr": 18.1, "Ir": 26.1, "Ga": 19.9}}, "structure": {"cell": {"a": 5.988, "c": 5.853}, "sites": [["Sr", "2d", "1/3", "2/3", 0.1568], ["Ir", "1a", 0, 0, 0], ["Ga", "6i", 0.1672, 0.8328, 0.672]], "relaxed_in": "r²SCAN", "starting_structure": "a calculated one from the Alexandria database"}, "ground_state": {"method": "r²SCAN", "program": "our DFT code", "energy_above_hull_meV_per_atom": 98, "magnetic_order": "none"}, "run_times": {"this_property": ["Our DFT code, r²SCAN single point with Bader charges (9 atoms, 576 k-points): 21 s on 4 vCPUs (AMD EPYC)."]}}